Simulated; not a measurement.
{"formula": "C8H20AgBiI5N", "space_group": "P-1", "property": "Bader charges", "method": {"name": "r²SCAN+rVV10, with Bader's analysis of the density", "program": "our DFT code", "known_error": "In our tests on over 100 crystals, our DFT code's and VASP's mean charges of an element differed by 0.01 e in the median, and by about 0.3 e at most, in perchlorates, where our DFT code's match a calculation with all the electrons."}, "notes": ["Sites are numbered by element in the order of the structure's list, and are given only where an element's atoms differ by 0.05 e or more.", "A Bader charge is not an oxidation state: in a salt it's usually smaller, and in an alloy it also counts how the atoms share the space.", "Our own script averages the atoms' charges, and gives any maximum of the density on a bond between two like atoms of a non-metal or metalloid to those atoms.", "The values leave out spin–orbit coupling.", "The remaining notes are on the crystal's structure and ground state.", "r²SCAN+rVV10 puts Cu's and Ag's filled d levels too high, so such a compound's gap is typically 0.6 to 1.1 eV too narrow, and can close.", "With spin–orbit coupling a gap in r²SCAN+rVV10 is usually too narrow, so it needn't be nearer the real one than the gap without."], "caution": "The crystal's structure or ground state is in some doubt; see the notes after the results.", "values": {"mean_charges_e": {"Ag": 0.32, "Bi": 1.19, "C": 0.11, "N": -0.99, "H": 0.04, "I": -0.45}, "charges_of_unlike_sites_e": {"C1": -0.03, "C2": 0.24, "C3": 0.24, "C4": -0.02, "C5": -0.03, "C6": 0.24, "C7": 0.24, "C8": -0.03, "H1": 0.05, "H2": 0.05, "H3": 0.02, "H4": 0.06, "H5": 0.01, "H6": 0.04, "H7": 0.06, "H8": 0.04, "H9": 0.06, "H10": 0.04, "H11": 0.04, "H12": 0.03, "H13": 0.06, "H14": 0.05, "H15": 0.03, "H16": 0.06, "H17": 0.04, "H18": 0.06, "H19": 0.01, "H20": 0.05, "I1": -0.41, "I2": -0.43, "I3": -0.51, "I4": -0.4, "I5": -0.47}, "mean_basin_volumes_Å3": {"Ag": 23.6, "Bi": 24.9, "C": 8.8, "N": 7.2, "H": 6.4, "I": 48.9}}, "structure": {"cell": {"a": 8.757, "b": 10.457, "c": 11.288, "alpha": 91.37, "beta": 100.07, "gamma": 97.7}, "sites": [["Ag", "2i", 0.1626, 0.0615, 0.0572], ["Bi", "2i", 0.37, 0.8732, 0.8192], ["C", "2i", 0.0282, 0.737, 0.309], ["C", "2i", 0.0998, 0.6275, 0.3718], ["C", "2i", 0.1422, 0.521, 0.1854], ["C", "2i", 0.1566, 0.3477, 0.3923], ["C", "2i", 0.2459, 0.4592, 0.1138], ["C", "2i", 0.2782, 0.4635, 0.3867], ["C", "2i", 0.3577, 0.6728, 0.3028], ["C", "2i", 0.4375, 0.7441, 0.4198], ["N", "2i", 0.2195, 0.5713, 0.3116], ["H", "2i", 0.0083, 0.5472, 0.3763], ["H", "2i", 0.047, 0.2274, 0.6339], ["H", "2i", 0.0457, 0.2935, 0.7778], ["H", "2i", 0.0388, 0.4541, 0.1951], ["H", "2i", 0.056, 0.3717, 0.4284], ["H", "2i", 0.1141, 0.2959, 0.3053], ["H", "2i", 0.1031, 0.6046, 0.1401], ["H", "2i", 0.1147, 0.8187, 0.2972], ["H", "2i", 0.1594, 0.6579, 0.4633], ["H", "2i", 0.1762, 0.4291, 0.0252], ["H", "2i", 0.2117, 0.28, 0.4522], ["H", "2i", 0.2864, 0.373, 0.1537], ["H", "2i", 0.3138, 0.7397, 0.2366], ["H", "2i", 0.3237, 0.5075, 0.4767], ["H", "2i", 0.3469, 0.5257, 0.0987], ["H", "2i", 0.3758, 0.4356, 0.3485], ["H", "2i", 0.3627, 0.8033, 0.4577], ["H", "2i", 0.4398, 0.6216, 0.2649], ["H", "2i", 0.4827, 0.6803, 0.4883], ["H", "2i", 0.4629, 0.1901, 0.5994], ["I", "2i", 0.0943, 0.7989, 0.9662], ["I", "2i", 0.1616, 0.9453, 0.6103], ["I", "2i", 0.3186, 0.5907, 0.7462], ["I", "2i", 0.3419, 0.0684, 0.2922], ["I", "2i", 0.3941, 0.1716, 0.9208]], "relaxed_in": "r²SCAN+rVV10", "starting_structure": "a measured one from the Crystallography Open Database"}, "ground_state": {"method": "r²SCAN+rVV10", "program": "our DFT code", "energy_above_hull_meV_per_atom": 53, "magnetic_order": "none"}, "notes_on_the_results": {"notes": ["The remaining notes are on the crystal's structure and ground state.", "The ground state's band edges weren't searched for again with spin–orbit coupling, so its gap with that may be too wide."]}, "run_times": {"this_property": ["Our DFT code, r²SCAN+rVV10 single point with Bader charges (72 atoms, 48 k-points): 66 s on 16 vCPUs (AMD EPYC)."]}}